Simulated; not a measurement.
{"formula": "CsPbPuS3", "space_group": "P2_1/m", "property": "magnetic ground state among collinear orders", "method": {"name": "r²SCAN+rVV10", "program": "dft", "known_error": "On compounds of Ce, Yb and the actinides in our tests, it told rightly whether a magnet has a net moment or is an antiferromagnet in 29 of 41, and gave moments to 30 of 43 that have no magnetic order."}, "notes": ["The moments are spins alone, and a site's is that within a sphere whose radius is about 0.4 of its atom's shortest bond.", "A label such as S1 counts that element's sites, in the structure's order.", "The values with spin–orbit coupling rest on a further run, with no atom moved and the spins started along c. All the others leave it out. A small change in an actinide's spin doesn't show that the coupling matters little.", "A partly filled 5f shell has several states in r²SCAN, and a calculation can end in one that is up to 0.1 eV per atom above the lowest, with another gap and another ranking of the magnetic orders.", "The moments on plutonium are the spins alone, without the orbital moment, which opposes the spin and is usually as large or larger. The real moments on plutonium, and their order, may be quite different, or they may vanish. With five 5f electrons plutonium's real moment is about 1 μB at most, and with six it is zero, so a larger spin here doesn't mean a larger real moment.", "r²SCAN puts the filled 5f levels of plutonium too high and the empty ones too low, so the real gap may be much wider than r²SCAN's.", "The ground state's two gaps alone don't show whether spin–orbit coupling has inverted the bands.", "With spin–orbit coupling a gap in r²SCAN+rVV10 is usually too narrow, unless the bands are inverted, so it needn't be nearer the real one than the gap without."], "caution": "Some of these results are doubtful; see the notes after them.", "values": {"magnetic_order": "ferromagnetic", "kind_of_order_is_decided_in_this_method": false, "net_moment_μB_per_formula_unit": 5.0, "magnetisation_T": 0.32, "site_moments_μB": {"Pu": 4.73, "S1": -0.04, "S2": -0.06}, "with_spin_orbit": {"sizes_of_spin_moments_μB": {"Pu": 4.55}, "net_spin_moment_μB_per_formula_unit": 4.84}, "without_it_on_the_same_k_points": {"sizes_of_spin_moments_μB": {"Pu": 4.73}, "net_spin_moment_μB_per_formula_unit": 5.0}, "list_of_orders": [{"order": "parallel spins", "energy_meV_per_magnetic_atom": 0}, {"order": "spins opposed in none of the Pu–Pu pairs at 4.12 Å, all at 8.19 Å and all at 8.28 Å", "energy_meV_per_magnetic_atom": 0.1}, {"order": "spins opposed in none of the Pu–Pu pairs at 4.12 Å, none at 8.19 Å and all at 8.28 Å", "energy_meV_per_magnetic_atom": 0.2}, {"order": "spins opposed in none of the Pu–Pu pairs at 4.12 Å, all at 8.19 Å and none at 8.28 Å", "energy_meV_per_magnetic_atom": 0.3}]}, "structure": {"cell": {"a": 8.194, "b": 4.119, "c": 12.009, "beta": 114.69}, "sites": [["Cs", "2e", 0.0952, 0.25, 0.1695], ["Pb", "2e", 0.2476, 0.25, 0.5262], ["Pu", "2e", 0.5979, 0.25, 0.1632], ["S", "2e", 0.1507, 0.25, 0.7177], ["S", "2e", 0.6513, 0.25, 0.9464], ["S", "2e", 0.5258, 0.25, 0.3708]], "relaxed_in": "r²SCAN+rVV10", "starting_structure": "a calculated one from the Alexandria database"}, "ground_state": {"method": "r²SCAN+rVV10", "program": "dft", "energy_above_hull_meV_per_atom": 54}, "notes_on_the_results": {"notes": ["By their coarse meshes of k-points, the list's energies can be several meV off.", "The crystal's relaxation moved far from the starting structure.", "The magnetic order is undecided, since the lowest states are too close to rank with confidence. One of them has opposed spins and no net moment, and the values are for another.", "This is the lowest state found from 16 collinear starts. The list's distances and energies, per Pu, are from rougher runs with fewer k-points, on the structure relaxed from parallel spins. With the full k-points, and relaxed only where that promised a gain, the best other state lies 0.1 meV per Pu higher. In the rougher runs, an opposed order at +3.1 meV per Pu has a gap in r²SCAN+rVV10 that is 0.26 eV wider than parallel spins'. The list leaves out further states, from +3.1 up."]}}